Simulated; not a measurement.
{"formula": "Cs2US3", "space_group": "C2/m", "property": "relaxed structure and formation energy", "method": {"name": "r²SCAN+rVV10", "program": "dft", "known_error": "On compounds of Pa to Cm in our tests, with or without rVV10, it missed over 50 measured formation enthalpies by 0.07 to 0.08 eV per atom and 147 volumes by 2.2% on average. Its competing phases and elements may have used any of our builds. Put on one zero, their energies agreed within 0.13 meV per atom in nine of ten, but about one magnetic run in fifty ended in another state."}, "notes": ["A learned potential took the relaxation's first steps, and DFT finished it. No distortion of lower symmetry was looked for, except any that an order of spins or orbitals brings, so the crystal may be unstable against one.", "The values with spin–orbit coupling rest on a further run, with no atom moved and the spins started along c. All the others leave it out. With Pa to Cm we haven't tested the coupling's effect on the formation energy against measurement, and it can differ much between functionals and between programs.", "The hull is built from a list of measured and predicted phases of these elements, in the same method. Most of those were relaxed by a learned potential and then loosely by DFT, which in a few left the potential's cell as it was.", "In our tests the cohesive energies of Th to Cm missed by up to 1 eV per atom.", "A label such as Cs1 counts that element's sites, in the structure's order.", "The formation energy is relative to bcc Cs, α-U and orthorhombic S₈.", "Our list of phases has no other structure of this formula, so none was compared.", "A partly filled 5f shell has several states in r²SCAN, and a calculation can end in one that is up to 0.1 eV per atom above the lowest, with another gap and another ranking of the magnetic orders.", "The moments on uranium are the spins alone, without the orbital moment, which opposes the spin and is usually as large or larger. The real moments on uranium, and their order, may be quite different, or they may vanish.", "Uranium has no stable isotope, so this crystal is radioactive.", "Its gap is called direct or indirect in the zone of the magnetic cell, which is twice as large as the crystal's primitive cell and folds its bands. r²SCAN puts the filled 5f levels of uranium too high and the empty ones too low, so the real gap may be much wider than r²SCAN's.", "With spin–orbit coupling a gap in r²SCAN+rVV10 is usually too narrow, so it needn't be nearer the real one than the gap without.", "r²SCAN+rVV10 can choose the wrong magnetic order, or give one to a crystal that really has none."], "structure": {"cell": {"a": 7.529, "b": 12.899, "c": 8.424, "beta": 107.53}, "sites": [["Cs", "2a", 0, 0, 0], ["Cs", "2d", 0, 0.5, 0.5], ["Cs", "4g", 0, 0.3523, 0], ["U", "4h", 0, 0.1685, 0.5], ["S", "4i", 0.1668, 0, 0.6846], ["S", "8j", 0.2382, 0.2002, 0.3056]], "relaxed_in": "r²SCAN+rVV10", "before_relaxation": {"source": "a guess, made by putting other elements into another crystal's structure, and relaxing or resizing it with learned potentials", "space_group": "C2/m", "cell": {"a": 7.569, "b": 13.034, "c": 8.511, "beta": 107.4}, "sites": [["Cs", "2a", 0, 0, 0], ["Cs", "2d", 0, 0.5, 0.5], ["Cs", "4g", 0, 0.3515, 0], ["U", "4h", 0, 0.1677, 0.5], ["S", "4i", 0.1664, 0, 0.6838], ["S", "8j", 0.2349, 0.1997, 0.3102]]}}, "values": {"formation_energy_eV_per_atom": -1.68, "energy_above_hull_meV_per_atom": 0, "cohesive_energy_eV_per_atom": 4.48, "band_gap_eV": 0.69, "gap_is_direct": false, "least_direct_gap_eV": 0.73, "density_g_per_cm3": 5.11, "volume_Å3_per_atom": 32.5, "magnetic_order": "antiferromagnetic", "kind_of_order_is_decided_in_this_method": true, "net_moment_μB_per_formula_unit": 0.0, "formation_energy_with_spin_orbit_eV_per_atom": -1.676, "band_gap_with_spin_orbit_eV": 0.54, "dimensions_of_bonding": 3, "is_polar": false, "nearest_neighbours_Å": {"U–S": 2.74, "Cs–S": 3.26}, "neighbours": {"Cs1": "6 S (2 at 3.26 and 4 at 3.71 Å, the nearest two 180° apart)", "Cs2": "6 S (2 at 3.33 and 4 at 3.36 Å) [CsS₆ octahedron, angles 79 to 101°]", "Cs3": "6 S (2 at 3.30, 2 at 3.60 and 2 at 3.74 Å)", "U": "6 S (2 at 2.74, 2 at 2.75 and 2 at 2.80 Å) [US₆ octahedron, angles 75 to 104°]", "S1": "2 U at 2.75 Å (105° apart) and 4 Cs (1 at 3.26, 1 at 3.33 and 2 at 3.60 Å)", "S2": "2 U at 2.74 and 2.80 Å (102° apart) and 4 Cs at 3.30 to 3.74 Å"}, "shortest_distances_of_other_pairs_Å": {"Cs–Cs": 3.81}, "lowest_mixture_of_other_formulas": [{"formula": "Cs3US4", "space_group": "P2/c", "share_of_atoms": 0.667, "formation_energy_eV_per_atom": -1.606, "structure_is_by_analogy": true}, {"formula": "CsUS2", "space_group": "P6_3/mmc", "share_of_atoms": 0.333, "formation_energy_eV_per_atom": -1.758, "structure_is_from": "Alexandria"}], "energy_above_that_mixture_meV_per_atom": -24}, "notes_on_the_results": {"notes": ["Through its 6 S, U shares edges with 3 U. That count leaves out Cs.", "The relaxed crystal is itself among the listed phases, one built by analogy with a form of Na₂US₃.", "Spin–orbit coupling changes the gap by at most a third, and on average narrows the direct gaps by under a third of the least one, so the bands are taken not to be inverted by it."]}, "run_times": {"relaxation_and_ground_state": ["The learned potential PET-OMat, first guess at the structure, which DFT may not use (12 atoms): 9 s on 4 vCPUs (Intel Xeon).", "r²SCAN+rVV10 single point (12 atoms, 3×3×3 k-mesh, spin-polarised): 47 s on 4 vCPUs (Intel Xeon).", "r²SCAN+rVV10 single point, 11 runs: from 13 s (12 atoms, 108 k-points, light settings) to 2.2 min (48 atoms, 48 k-points, spin-polarised, light settings) on 16 vCPUs (Intel Xeon), summing to 11 min.", "r²SCAN+rVV10 relaxation, 2 runs (spin-polarised, 6 steps): 2.3 min (12 atoms, 48 k-points) and 5.8 min (24 atoms, 24 k-points) on 16 vCPUs (Intel Xeon).", "r²SCAN+rVV10 single point, 11 runs (spin-polarised): from 35 s (12 atoms, 192 k-points, light settings) to 2.5 min (12 atoms, 240 k-points) on 16 vCPUs, summing to 15 min.", "r²SCAN+rVV10 single point with band energies, 4 runs (24 atoms, spin-polarised): from 34 s (20 k-points, bands at 15 k-points) to 2.3 min (48 k-points, bands at 86 k-points) on 16 vCPUs (Intel Xeon), summing to 4.8 min.", "r²SCAN+rVV10+SOC single point with band energies, 2 runs (24 atoms, 20 k-points): 2.2 min (bands at 15 k-points) and 3.8 min (with a search for the band edges over many further k-points) on 16 vCPUs (Intel Xeon).", "Together these used 12 vCPU-hours."]}}